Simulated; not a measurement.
{"material": "amorphous SiO₂/largely crystalline HfO₂ with an oxide layer of Sr, at 3.6×10¹⁴ cations/cm²", "family": "thinner and thicker dipole layers between amorphous silica and largely crystalline hafnia", "design": {"dopant": "Sr", "codopant": null, "share": 50, "cations": 4}, "added_cations_1e14_per_cm2": {"Sr": 3.63}, "method": "Learned potentials made this structure. NEP89 quenched the two films, and PET-MAD relaxed them, and then, with every mass set to 25 u, melted the middle of the stack at 5000 K, held it at 3200 K for 4.5 ps, cooled it to 1400 K in 9 ps and then to 100 K, and relaxed it. r²SCAN at 500 eV (PAW, Γ point, dipole correction) then relaxed it for up to 12 steps, towards 0.12 eV/Å. Atoms tagged 0 stayed where the potentials put them, and those tagged 2 moved as one body. The undoped stacks' and crystalline oxides' values were calculated beforehand in the DFT code, with the same PAW files. A threshold shift is the vacuum step of a blank, which is the same stack with a layer of HfO₂, less this stack's. The blank's layer has as many cations as this one. What HSE06 adds to the blank is taken from a blank with eight. No cell was tested for whether bonds still join the silica to the hafnia.", "check_against_measurements": "At this dose the method failed its check. With La, Al and Y, mean shifts from the blank were 0.165 V off, where predicting no shift gives 0.166, though the three came out in the measured order. From the stack with no layer, which wasn't the check's zero, they were 0.05 V off. The measured values were interpolated or scaled from other doses, and the other elements and quantities are unchecked at this one. Measured with Sr alone, in other stacks: the most negative of five caps of unknown dose (Kirsch et al., Applied Physics Letters, 2008), whose shifts were 0.25 to 0.6 V in size (Sivasubramani et al., VLSI Symposium 2007).", "limits": "There is no silicon channel, gate metal or fixed charge, and the layer was put at the interface by hand. The potentials have no explicit long-range electrostatics. PET-MAD's energies favour large dipoles more than r²SCAN's do, so it probably exaggerates differences between layers. The slab's free faces can set its gap. The melt's height is fixed by an assumed volume for each oxide, which the added thickness mostly repeats.", "note": "This is one small glass. Its step scatters from glass to glass by 0.6 to 1.2 V, depending on the layer, so only the mean of many is a prediction. A state's shares are as the DFT code divides it among the atoms, and another division would give other shares.", "zero_of_the_shifts": "The blank only adds HfO₂ to HfO₂, which should shift nothing, yet its vacuum step lies 0.21 ± 0.05 V from that of the stack with no layer, for an unknown cause. So the zero of these shifts is unsure by about that much, and those from the blank were mostly more negative than the measured ones.", "threshold_shift_of_all_cells_V": {"mean": -0.639, "standard_error": 0.076, "cells": 128, "mean_from_the_stack_with_no_layer": -0.425}, "r2SCAN": {"vacuum_step_hafnia_less_silica_eV": -0.692, "slab_gap_eV": 3.972, "highest_filled_state_shares": {"O": 0.94, "Si": 0.03, "Hf": 0.0, "Sr": 0.03}, "lowest_empty_state_shares": {"O": 0.4, "Si": 0.0, "Hf": 0.59, "Sr": 0.0}, "threshold_shift_V": 0.367, "largest_force_left_eV_per_angstrom": 0.098, "dopants": {"Sr": {"effective_coordination_number": 5.3, "oxygen_bond_angstrom": 2.522, "share_of_its_oxygens_on_Si": 0.63, "share_of_its_oxygens_on_Hf": 0.53}}, "Si_O_Si_bridges": 44, "oxygens_on_one_Si": 9, "O_O_bonds": 0}, "structure_from_the_learned_potentials": {"cell_angstrom": [10.5, 10.5, 28.0], "elements": "O Si O O O O Si O O O Si O O O Si O O Si O Si O Si O O O Si O Si Si O Si Si O O O O Si O O O O O Si O O O O O Si Si Si Si O O O O O O O O Si O O Si Si Si O O Si O Si O Hf O O O Hf Hf Hf O O O Hf Hf O O O Hf Hf O O Hf O O O O Hf O O Hf Hf Hf O O O O O O Hf O Hf O O O O O Hf O Hf Hf O Hf O Hf O O O O O O Hf O Hf O O O O O Hf Hf O O O O O Sr Sr O Sr Sr O O", "tags": "10101111011001011011101010001011110111000010000100101010010000010110110022222221112212211212111112211222112221112121212121212121221122121211121111111111", "positions_angstrom": [[5.321, 0.621, 13.661], [9.276, 6.598, 8.948], [3.319, 7.653, 10.891], [2.996, 5.014, 5.23], [5.925, 2.852, 10.522], [9.632, 9.929, 11.887], [0.4, 4.992, 13.508], [0.929, 1.107, 12.668], [1.563, 6.036, 6.961], [8.928, 6.1, 10.446], [0.508, 0.154, 11.416], [9.256, 2.443, 7.515], [2.486, 1.594, 8.955], [9.044, 0.316, 16.718], [8.118, 1.306, 7.404], [7.823, 1.252, 11.491], [4.161, 4.748, 12.1], [5.619, 5.34, 8.502], [4.419, 9.944, 11.534], [3.282, 9.204, 10.606], [6.752, 9.726, 15.74], [3.418, 9.474, 7.484], [3.296, 2.143, 13.058], [8.483, 7.932, 8.429], [7.109, 1.836, 15.996], [4.455, 5.193, 5.933], [5.246, 6.572, 5.571], [1.819, 4.564, 6.298], [7.795, 0.463, 15.56], [4.248, 5.209, 7.591], [5.395, 9.756, 12.801], [1.235, 2.32, 9.706], [0.276, 5.482, 15.066], [1.386, 5.837, 12.609], [0.328, 7.123, 8.894], [7.0, 4.982, 11.932], [8.236, 0.055, 12.479], [1.739, 3.056, 11.092], [0.644, 3.569, 8.802], [4.739, 2.2, 7.648], [10.146, 8.079, 6.52], [4.772, 8.794, 6.909], [8.497, 4.8, 11.346], [6.522, 4.073, 7.982], [7.016, 1.912, 6.37], [3.622, 9.763, 9.087], [6.17, 6.789, 8.029], [8.473, 0.502, 14.058], [5.922, 2.996, 6.891], [5.887, 7.631, 6.656], [7.371, 2.198, 10.246], [8.675, 8.676, 7.004], [1.757, 9.742, 11.008], [8.685, 10.321, 7.052], [0.188, 1.164, 10.142], [0.257, 4.085, 6.195], [2.465, 3.141, 6.819], [8.476, 3.458, 10.373], [2.119, 8.528, 7.338], [7.323, 1.287, 8.819], [10.026, 3.853, 7.648], [3.101, 0.407, 6.752], [5.366, 3.873, 5.631], [5.561, 4.177, 11.516], [0.922, 7.451, 7.4], [4.776, 2.158, 13.738], [5.816, 3.132, 12.981], [9.201, 5.213, 8.049], [1.803, 2.474, 12.652], [5.277, 5.222, 10.033], [3.167, 1.871, 7.499], [7.318, 8.254, 6.166], [9.664, 2.431, 21.24], [8.309, 9.435, 22.7], [3.058, 5.93, 22.71], [8.309, 5.93, 22.702], [9.677, 5.93, 21.233], [7.008, 4.178, 22.339], [9.677, 9.432, 21.232], [9.414, 6.004, 19.029], [4.412, 0.626, 17.203], [6.925, 9.589, 18.683], [1.762, 7.68, 22.34], [7.014, 7.681, 22.332], [9.305, 7.754, 17.075], [8.25, 0.695, 20.75], [5.859, 2.433, 22.768], [8.07, 4.156, 18.561], [8.015, 7.635, 18.64], [3.001, 4.173, 20.759], [1.051, 3.441, 13.726], [1.754, 0.683, 22.347], [1.728, 2.513, 18.288], [4.142, 9.385, 19.119], [4.077, 5.989, 19.112], [6.877, 5.913, 18.871], [5.353, 9.351, 17.489], [0.607, 2.431, 22.77], [5.53, 4.178, 20.955], [5.362, 2.562, 17.123], [2.819, 4.098, 18.713], [4.425, 5.931, 21.238], [0.281, 4.178, 20.957], [5.869, 5.936, 22.76], [1.32, 7.77, 17.008], [9.385, 2.397, 19.077], [3.013, 7.683, 20.756], [5.528, 0.685, 20.956], [4.412, 2.432, 21.247], [1.441, 0.356, 16.913], [2.766, 0.712, 18.521], [4.096, 7.742, 17.144], [5.87, 9.429, 22.762], [6.6, 7.603, 17.072], [5.54, 7.682, 20.944], [9.369, 4.318, 17.038], [7.007, 0.684, 22.339], [6.864, 2.304, 18.63], [4.424, 9.432, 21.24], [0.235, 9.384, 17.486], [3.05, 2.434, 22.728], [2.704, 7.624, 18.587], [8.251, 4.172, 20.751], [5.364, 5.89, 17.387], [0.617, 5.934, 22.764], [1.647, 9.406, 18.958], [3.058, 9.434, 22.712], [4.163, 2.41, 19.077], [0.281, 0.685, 20.956], [3.0, 0.694, 20.761], [6.578, 7.698, 14.949], [8.008, 6.713, 14.364], [1.756, 4.178, 22.346], [8.301, 2.433, 22.719], [4.064, 4.242, 17.187], [0.291, 7.682, 20.947], [6.616, 4.269, 17.029], [8.264, 7.683, 20.746], [8.175, 0.81, 18.698], [10.47, 6.066, 17.029], [9.446, 9.497, 19.097], [0.617, 9.428, 22.763], [5.403, 6.097, 15.294], [1.587, 5.654, 18.251], [7.005, 9.498, 12.48], [7.288, 4.404, 14.561], [3.543, 6.536, 13.504], [4.661, 2.638, 15.254], [2.582, 5.529, 10.41], [0.303, 2.395, 16.332], [9.462, 4.658, 12.682], [5.066, 8.438, 13.687]]}, "structure_after_r2SCAN": {"cell_angstrom": [10.5, 10.5, 28.0], "elements": "O Si O O O O Si O O O Si O O O Si O O Si O Si O Si O O O Si O Si Si O Si Si O O O O Si O O O O O Si O O O O O Si Si Si Si O O O O O O O O Si O O Si Si Si O O Si O Si O Hf O O O Hf Hf Hf O O O Hf Hf O O O Hf Hf O O Hf O O O O Hf O O Hf Hf Hf O O O O O O Hf O Hf O O O O O Hf O Hf Hf O Hf O Hf O O O O O O Hf O Hf O O O O O Hf Hf O O O O O Sr Sr O Sr Sr O O", "tags": "10101111011001011011101010001011110111000010000100101010010000010110110022222221112212211212111112211222112221112121212121212121221122121211121111111111", "positions_angstrom": [[5.326, 0.62, 13.525], [9.276, 6.598, 8.948], [3.292, 7.619, 10.841], [2.996, 5.014, 5.23], [5.864, 2.859, 10.443], [9.552, 9.859, 11.703], [0.383, 4.94, 13.321], [0.842, 1.046, 12.557], [1.563, 6.036, 6.961], [8.886, 6.116, 10.431], [0.438, 0.096, 11.296], [9.256, 2.443, 7.515], [2.486, 1.594, 8.955], [8.933, 0.358, 16.431], [8.118, 1.306, 7.404], [7.79, 1.286, 11.419], [4.07, 4.697, 12.009], [5.619, 5.34, 8.502], [4.31, 9.972, 11.473], [3.222, 9.17, 10.562], [6.681, 9.729, 15.443], [3.418, 9.474, 7.484], [3.255, 2.011, 12.83], [8.483, 7.932, 8.429], [6.981, 1.846, 15.75], [4.455, 5.193, 5.933], [5.246, 6.572, 5.571], [1.819, 4.564, 6.298], [7.687, 0.488, 15.297], [4.248, 5.209, 7.591], [5.341, 9.753, 12.674], [1.201, 2.288, 9.662], [0.277, 5.477, 14.847], [1.33, 5.771, 12.379], [0.328, 7.123, 8.894], [6.951, 4.965, 11.87], [8.18, 0.016, 12.302], [1.66, 3.031, 11.036], [0.644, 3.569, 8.802], [4.739, 2.2, 7.648], [10.146, 8.079, 6.52], [4.772, 8.794, 6.909], [8.44, 4.792, 11.278], [6.522, 4.073, 7.982], [7.016, 1.912, 6.37], [3.622, 9.763, 9.087], [6.17, 6.789, 8.029], [8.442, 0.498, 13.848], [5.922, 2.996, 6.891], [5.887, 7.631, 6.656], [7.319, 2.226, 10.193], [8.675, 8.676, 7.004], [1.676, 9.667, 10.909], [8.685, 10.321, 7.052], [0.145, 1.12, 10.026], [0.257, 4.085, 6.195], [2.465, 3.141, 6.819], [8.421, 3.48, 10.278], [2.119, 8.528, 7.338], [7.323, 1.287, 8.819], [10.026, 3.853, 7.648], [3.101, 0.407, 6.752], [5.366, 3.873, 5.631], [5.501, 4.164, 11.466], [0.922, 7.451, 7.4], [4.698, 2.123, 13.562], [5.764, 3.118, 12.876], [9.201, 5.213, 8.049], [1.75, 2.393, 12.55], [5.265, 5.244, 10.02], [3.167, 1.871, 7.499], [7.318, 8.254, 6.166], [9.485, 2.486, 20.873], [8.13, 9.49, 22.333], [2.879, 5.986, 22.343], [8.13, 5.986, 22.335], [9.498, 5.985, 20.866], [6.828, 4.233, 21.972], [9.498, 9.487, 20.864], [9.252, 6.057, 18.665], [4.247, 0.651, 16.874], [6.736, 9.655, 18.323], [1.583, 7.736, 21.973], [6.835, 7.736, 21.964], [9.134, 7.825, 16.724], [8.071, 0.75, 20.383], [5.68, 2.488, 22.401], [7.897, 4.202, 18.225], [7.856, 7.715, 18.294], [2.822, 4.228, 20.392], [1.032, 3.394, 13.612], [1.575, 0.738, 21.98], [1.564, 2.565, 17.941], [3.965, 9.398, 18.741], [3.905, 6.053, 18.758], [6.72, 5.967, 18.542], [5.174, 9.382, 17.116], [0.428, 2.486, 22.402], [5.35, 4.234, 20.588], [5.167, 2.606, 16.878], [2.631, 4.164, 18.357], [4.246, 5.986, 20.87], [0.102, 4.234, 20.59], [5.69, 5.991, 22.393], [1.157, 7.825, 16.659], [9.22, 2.453, 18.696], [2.834, 7.738, 20.389], [5.349, 0.74, 20.588], [4.233, 2.488, 20.88], [1.294, 0.406, 16.551], [2.59, 0.75, 18.154], [3.925, 7.765, 16.752], [5.691, 9.485, 22.394], [6.442, 7.642, 16.769], [5.36, 7.738, 20.576], [9.139, 4.4, 16.646], [6.828, 0.739, 21.972], [6.68, 2.352, 18.36], [4.245, 9.488, 20.872], [0.08, 9.441, 17.14], [2.871, 2.489, 22.361], [2.548, 7.681, 18.222], [8.072, 4.227, 20.384], [5.219, 5.927, 17.071], [0.438, 5.99, 22.397], [1.47, 9.468, 18.611], [2.879, 9.489, 22.344], [3.983, 2.469, 18.716], [0.102, 0.74, 20.589], [2.82, 0.75, 20.394], [6.586, 7.682, 14.68], [8.035, 6.7, 14.131], [1.577, 4.233, 21.979], [8.122, 2.488, 22.352], [3.891, 4.316, 16.851], [0.112, 7.737, 20.58], [6.429, 4.277, 16.75], [8.085, 7.738, 20.379], [7.985, 0.866, 18.351], [10.3, 6.14, 16.722], [9.264, 9.538, 18.746], [0.438, 9.484, 22.396], [5.401, 6.091, 14.983], [1.409, 5.718, 17.93], [6.937, 9.472, 12.297], [7.299, 4.392, 14.423], [3.455, 6.538, 13.376], [4.444, 2.621, 15.042], [2.564, 5.489, 10.279], [0.11, 2.449, 16.039], [9.428, 4.566, 12.574], [4.999, 8.433, 13.531]]}, "run_times": ["melt and quench of 2 cells with the learned potential PET-MAD, 64 runs (152 atoms): 2,214 to 6,472 s each on 4 vCPUs (AMD EPYC, Intel Xeon).", "r²SCAN relaxation, 128 runs (152 atoms): 79 to 532 s each on 16 vCPUs (AMD EPYC, Intel Xeon).", "HSE06 single point, 4 runs (152 atoms): 392 to 471 s each on 16 vCPUs (AMD EPYC)."]}